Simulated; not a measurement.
{"formula": "RbYGeSe3", "space_group": "P2_1/m", "property": "refractive index and optical absorption", "method": {"name": "r²SCAN+rVV10 by independent particles, moved to HSE06's gap, without excitons, local fields, phonons or spin–orbit coupling", "program": "dft", "known_error": "In our tests on 54 crystals with direct gaps over 1.2 eV, it missed the refractive index measured below the gap by 3% on average, while Abbe numbers were about a quarter too high, and absorption near the edge was often only half the measured."}, "notes": ["The onsets share the error of HSE06's gap. In our tests on 150 semiconductors to which it gave 1 to 4 eV, HSE06 missed the measured gap by 0.3 eV on average, and was up to about 1 eV too narrow in ionic ones.", "The remaining notes are on the crystal's structure and ground state.", "The gap in r²SCAN+rVV10 is typically 20 to 30% too narrow, by our tests."], "structure": {"cell": {"a": 8.725, "b": 4.021, "c": 11.098, "beta": 110.06}, "sites": [["Rb", "2e", 0.2345, 0.25, 0.2809], ["Y", "2e", 0.6355, 0.25, 0.1567], ["Ge", "2e", 0.1262, 0.25, 0.5572], ["Se", "2e", 0.1126, 0.25, 0.7738], ["Se", "2e", 0.6062, 0.25, 0.8956], ["Se", "2e", 0.6709, 0.25, 0.4251]], "relaxed_in": "r²SCAN+rVV10", "starting_structure": "a calculated one from the Alexandria database"}, "values": {"refractive_index_at_long_wavelengths": 2.59, "electronic_permittivity": 6.72, "refractive_index_at_589_nm": 3.09, "refractive_index_at_589_nm_by_polarisation": {"at 25° from c": 2.53, "at 45° from a": 2.64, "along b": 3.93}, "birefringence_at_long_wavelengths": 0.488, "birefringence_at_589_nm": 1.401, "abbe_number": null, "onset_of_direct_absorption_at_1_per_μm_eV": 1.67, "onset_above_band_gap_eV": 0.14, "onset_of_direct_absorption_at_10_per_μm_eV": 2.28, "direct_absorption_at_589_nm_per_μm": 2.8, "efficiency_of_an_ideal_solar_cell_0.5_μm_thick_by_direct_absorption_percent": 25.9}, "ground_state": {"method": "r²SCAN+rVV10", "program": "dft", "energy_above_hull_meV_per_atom": 27, "magnetic_order": "none"}, "notes_on_the_results": {"notes": ["Every transition is moved up by 0.34 eV, which makes the least direct gap 1.59 eV, as in HSE06. The band gap in HSE06 is 1.53 eV, and without phonons nothing is absorbed between the two.", "The transition across r²SCAN+rVV10's least direct gap, at Γ, is weak: its Kane energy 2|p|²/m is 0.41 eV, as a mean over polarisations. The first transition at that point whose mean Kane energy is 1 eV or more lies 1.11 eV higher.", "Some polarisation reaches 1 per μm at 1.60 eV, and at 2.50 eV all of them do, a spread of 0.90 eV. The first polarisation lies nearly perpendicular to the bc plane and the last along c, 84° apart.", "Up to 9 eV, the mean ε₂, smoothed by 0.1 eV, has peaks of 5.6 at 2.5 eV, 9.4 at 3.9 eV and 8.0 at 6.3 eV.", "Light of 589 nm lies above the direct gap, so the index there is the real part of a complex one, which we haven't tested and which can change fast with the wavelength. The mean index doesn't rise from 656 nm to 486, where it is 2.94 and 2.82, so it has no Abbe number.", "Sunlight (AM1.5G) offers 28.1 mA/cm² above the band gap of 1.53 eV, of which a film 500 nm thick on a mirror, with no reflection at its front, absorbs 23.0 by direct transitions. With only the radiative loss of a perfect absorber with that gap, a film's efficiency would be 25.9%."]}, "run_times": {"this_property": ["HSE06 single point with band energies (12 atoms, 48 k-points, bands at 3 k-points): 38 s on 16 vCPUs (AMD EPYC).", "r²SCAN+rVV10 single point with independent-particle optics (12 atoms, 48 k-points, 24-point k-mesh for the optics, 157 bands, k·p interpolation between the k-points): 82 s on 4 vCPUs (AMD EPYC).", "r²SCAN+rVV10 single point with independent-particle optics (12 atoms, 48 k-points, 1 k-point for the optics, 30 empty bands): 47 s on 4 vCPUs (AMD EPYC).", "Together these used 19 vCPU-minutes."]}}